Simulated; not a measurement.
{"material": "amorphous Zn₄₇Sn₃₇W₁₆ oxide", "family": "amorphous oxide semiconductors", "design": {"base": "Zn", "second": "Sn", "second_percent": 37, "third": "W", "third_percent": 16, "fourth": null, "fourth_percent": 0}, "nominal_atomic_percent": {"O": 62.83, "Sn": 13.75, "W": 5.95, "Zn": 17.47}, "method": "One cell of this glass, which learned potentials quenched from the melt and DFT then relaxed. One cell's values scatter about the glass's. Springs kept the hot anions from pairing. So fast a quench leaves more disorder than a real glass has, and the composition may really crystallise or unmix. VASP then calculated the cells in r²SCAN+rVV10 at one k-point, without spin. A cell counts as relaxed if no force is over 0.15 eV/Å. A learned potential proposes how the ions follow a strain or a field, and directions in which it slides are pinned. That can leave one cell's modulus a fifth too high. The moduli are Voigt's averages, an upper bound. Neighbours are counted within 1.32 times the cation's usual distance to its three nearest anions, and their means are over the cations. The mean bond length averages each kind of bond's median. The formation energy is from the elements' crystals and molecules, whose runs had their own cutoff and k-meshes, with no correction. The electrons' responses are plain r²SCAN's. ε∞ is from our DFT code, by perturbation theory on a 3×3×3 mesh, with the cells as VASP had relaxed them. The ions' part of κ is VASP's, with Born charges from a finite field at one k-point. The spectrum is VASP's, of independent electrons on a 3×3×3 mesh, with the empty bands raised by HSE06's shift. Tauc's line is fitted where α is 30,000 to 200,000 per cm, and no gap is given where it ends well below the cells' lowest transitions. The index is at 633 nm, from our DFT code's ε∞, with that spectrum's dispersion.", "check_against_measurements": {"summary": "Against measurements on dense films and bulk glasses of oxides and oxynitrides, this method's mean error, and its root-mean-square error in a change, were: density 1% low and 5% (45 cases); Young's modulus 18% low and 21% (29 cases); index 1% high and 3% (34 cases); dielectric constant κ 3% low and 37% (76 cases); Tauc gap 13% low and 23% (31 cases, and 1 with no value). Over amorphous materials of all sorts, they were 1% high and 2% for 50 bond lengths, and 1% high and 13% for 53 coordination numbers. No formation energy or thermal conductivity was compared. Those cases had ε∞ from VASP's finite field at one k-point, so the index and κ with our DFT code's ε∞ haven't been compared with measurements.", "properties": {"density": {"bar": "met", "least_change_taken_as_resolved": "12%"}, "Young's modulus": {"bar": "missed, with an error in a change of 21% (23% among films), against a bar of 11% and 64% for predicting no change", "least_change_taken_as_resolved": "26%"}, "refractive index": {"bar": "missed, with an error in a change of 4.1% among films, against a bar of 3.5% and 19% for predicting no change", "least_change_taken_as_resolved": "7%"}, "dielectric constant κ": {"bar": "missed, with an error in a change of 37% (45% among films), against a bar of 15% and 90% for predicting no change", "least_change_taken_as_resolved": "57%"}, "mean bond length": {"bar": "missed, with an error in a change of 2.7% among films, against a bar of 2% and 22% for predicting no change", "least_change_taken_as_resolved": "4%"}, "mean coordination number": {"bar": "missed, with an error in a change of 13% (15% among films), against a bar of 10% and 69% for predicting no change", "least_change_taken_as_resolved": "17%"}}}, "atoms_in_the_cell": {"O": 63, "Sn": 14, "W": 6, "Zn": 17}, "density_g_per_cm3": 6.515, "youngs_modulus_gpa": 98.474, "mean_coordination": 5.108, "mean_bond_length_angstrom": 1.999, "formation_energy_ev_per_atom": -1.81, "static_dielectric_constant": 15.019, "refractive_index": 2.111, "tauc_gap_ev": 3.148, "bulk_modulus_gpa": 106.125, "shear_modulus_gpa": 36.598, "electronic_dielectric_constant": 4.251, "hse06_gap_between_levels_at_gamma_ev": 3.028, "failures": [], "structure_from_the_learned_potential": {"cubic_cell_side_angstrom": 10.789, "positions_angstrom": {"O": [[10.429, 8.933, 8.042], [10.5, 1.029, 1.644], [4.518, 8.181, 8.255], [0.448, 6.393, 4.6], [3.509, 10.239, 10.537], [8.485, 4.768, 9.138], [0.052, 3.93, 0.645], [9.582, 0.221, 10.021], [2.757, 4.133, 0.256], [10.386, 4.06, 3.405], [3.993, 9.176, 5.266], [7.228, 1.313, 5.503], [1.398, 5.312, 8.383], [2.715, 7.183, 0.069], [0.953, 9.465, 0.305], [6.846, 9.464, 5.091], [9.226, 8.326, 5.226], [7.028, 10.071, 9.428], [2.42, 5.323, 2.633], [6.041, 5.694, 9.956], [7.403, 7.723, 7.745], [6.543, 4.372, 3.796], [7.819, 1.939, 8.173], [8.137, 10.105, 2.068], [5.662, 3.138, 7.028], [0.974, 4.048, 6.014], [6.216, 7.131, 3.973], [5.049, 0.158, 7.757], [8.167, 7.379, 2.359], [8.526, 5.961, 4.484], [1.322, 9.206, 5.458], [9.781, 5.741, 7.074], [8.86, 8.455, 10.724], [8.341, 2.556, 0.009], [1.364, 1.312, 10.177], [1.38, 1.522, 4.936], [0.035, 6.32, 1.91], [2.847, 6.699, 6.009], [10.716, 8.955, 2.664], [2.851, 8.001, 2.774], [7.647, 1.934, 2.712], [5.551, 8.432, 0.311], [10.552, 0.866, 7.191], [7.955, 5.212, 1.35], [4.551, 2.154, 9.351], [9.589, 0.34, 4.68], [6.031, 0.73, 0.595], [4.461, 2.681, 2.789], [5.846, 3.363, 0.953], [5.28, 5.934, 1.896], [3.992, 5.299, 8.204], [1.739, 2.841, 2.586], [2.598, 0.415, 2.851], [6.157, 6.013, 6.342], [5.675, 0.4, 3.318], [8.489, 10.35, 7.062], [10.416, 6.329, 9.907], [2.179, 9.655, 8.198], [4.114, 1.308, 5.693], [2.732, 2.695, 7.605], [10.596, 3.22, 8.871], [3.614, 4.018, 5.16], [9.259, 3.057, 6.015]], "Sn": [[10.342, 9.767, 6.135], [5.091, 9.733, 9.56], [9.879, 7.372, 3.528], [5.651, 6.463, 8.215], [7.361, 7.557, 5.64], [9.922, 9.942, 1.06], [2.632, 4.832, 6.788], [8.582, 9.047, 8.744], [7.215, 4.22, 10.564], [10.322, 2.134, 10.646], [7.721, 0.054, 3.888], [10.083, 4.825, 5.283], [2.866, 8.577, 6.721], [3.075, 2.109, 4.117]], "W": [[8.6, 1.481, 6.69], [10.261, 5.052, 8.676], [6.825, 5.846, 2.848], [0.898, 4.38, 2.191], [4.486, 1.944, 7.559], [6.006, 1.747, 2.053]], "Zn": [[2.769, 5.598, 9.8], [4.182, 7.605, 1.371], [0.977, 2.234, 6.674], [5.295, 10.518, 5.567], [5.52, 4.364, 5.451], [0.266, 1.15, 3.462], [0.58, 10.631, 8.904], [1.353, 7.778, 1.477], [2.351, 8.735, 9.856], [2.702, 9.615, 3.862], [2.749, 2.613, 9.94], [2.202, 0.218, 0.978], [4.104, 4.305, 1.598], [2.365, 6.652, 4.113], [9.276, 6.561, 0.662], [7.172, 8.703, 1.159], [7.548, 1.018, 9.998]]}}, "structure_relaxed_by_dft": {"cubic_cell_side_angstrom": 10.758, "positions_angstrom": {"O": [[10.421, 8.895, 8.01], [10.458, 1.032, 1.625], [4.514, 8.163, 8.23], [0.452, 6.358, 4.584], [3.477, 10.24, 10.491], [8.457, 4.73, 9.097], [0.047, 3.93, 0.599], [9.547, 0.208, 9.973], [2.729, 4.1, 0.269], [10.325, 4.05, 3.363], [4.01, 9.179, 5.256], [7.168, 1.276, 5.492], [1.394, 5.313, 8.366], [2.699, 7.159, 0.057], [0.945, 9.43, 0.294], [6.832, 9.407, 5.047], [9.213, 8.292, 5.219], [7.008, 10.03, 9.407], [2.43, 5.302, 2.603], [6.046, 5.703, 9.949], [7.392, 7.699, 7.73], [6.528, 4.313, 3.767], [7.781, 1.919, 8.153], [8.114, 10.065, 2.064], [5.685, 3.146, 6.995], [0.96, 4.036, 6.025], [6.182, 7.08, 3.979], [5.053, 0.159, 7.741], [8.13, 7.354, 2.365], [8.49, 5.93, 4.468], [1.333, 9.175, 5.429], [9.741, 5.743, 7.033], [8.827, 8.43, 10.703], [8.312, 2.537, 0.027], [1.356, 1.308, 10.139], [1.365, 1.527, 4.963], [0.044, 6.297, 1.9], [2.845, 6.678, 5.998], [10.686, 8.935, 2.662], [2.856, 7.977, 2.771], [7.635, 1.923, 2.724], [5.52, 8.409, 0.307], [10.502, 0.859, 7.182], [7.95, 5.185, 1.349], [4.589, 2.179, 9.332], [9.557, 0.352, 4.682], [6.006, 0.712, 0.601], [4.429, 2.672, 2.783], [5.818, 3.353, 0.954], [5.271, 5.914, 1.886], [4.0, 5.276, 8.192], [1.699, 2.838, 2.607], [2.539, 0.43, 2.853], [6.15, 5.982, 6.336], [5.63, 0.414, 3.326], [8.453, 10.301, 7.034], [10.353, 6.35, 9.846], [2.201, 9.656, 8.158], [4.088, 1.329, 5.699], [2.743, 2.715, 7.618], [10.561, 3.199, 8.8], [3.589, 4.026, 5.127], [9.192, 3.051, 5.981]], "Sn": [[10.325, 9.738, 6.113], [5.071, 9.72, 9.542], [9.852, 7.348, 3.521], [5.649, 6.451, 8.203], [7.348, 7.52, 5.628], [9.888, 9.916, 1.053], [2.631, 4.819, 6.777], [8.574, 9.028, 8.724], [7.195, 4.201, 10.527], [10.287, 2.131, 10.584], [7.699, 0.05, 3.871], [10.049, 4.786, 5.252], [2.877, 8.556, 6.693], [3.047, 2.124, 4.122]], "W": [[8.569, 1.462, 6.668], [10.238, 5.052, 8.629], [6.815, 5.814, 2.845], [0.883, 4.386, 2.153], [4.505, 1.95, 7.536], [5.988, 1.748, 2.056]], "Zn": [[2.779, 5.564, 9.781], [4.168, 7.563, 1.367], [0.986, 2.23, 6.725], [5.32, 10.52, 5.573], [5.505, 4.354, 5.414], [0.289, 1.159, 3.446], [0.598, 10.589, 8.888], [1.359, 7.768, 1.479], [2.335, 8.704, 9.807], [2.705, 9.593, 3.85], [2.76, 2.592, 9.905], [2.184, 0.227, 0.981], [4.073, 4.305, 1.616], [2.383, 6.608, 4.097], [9.245, 6.54, 0.648], [7.137, 8.668, 1.158], [7.507, 1.011, 9.972]]}}, "run_times": ["r²SCAN response to a field in our DFT code, 4 runs (100 to 102 atoms): 29 to 33 s each on one H100."]}